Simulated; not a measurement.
{"formula": "Y2CrIr3", "space_group": "R-3m", "property": "magnetic moments under pressure", "method": {"name": "r²SCAN, from cells of slightly less and more volume with the shape and atoms relaxed, at 0 K", "program": "dft", "known_error": "In our tests of r²SCAN on three strongly magnetic metals, the net moment's fall with pressure was within 12% of the measured one in two of them, but three times too small in YFe₂, and in 29 crystals whose d ln m/d ln V was 1 or more, another meta-GGA found no magnetic order in half, and typically differed by a factor of two in the rest."}, "notes": ["The values leave out spin–orbit coupling.", "The remaining notes are on the crystal's structure and ground state.", "r²SCAN can give a metal moments that are too large, or that the real one lacks, and can choose the wrong order."], "values": {"log_moment_slope_with_log_volume": 1.49, "hydrostatic_bulk_modulus_GPa": 173}, "structure": {"cell": {"a": 5.49, "c": 12.206}, "sites": [["Y", "6c", 0, 0, 0.3737], ["Cr", "3a", 0, 0, 0], ["Ir", "9d", 0.5, 0, 0.5]], "relaxed_in": "r²SCAN", "starting_structure": "a guess, made by putting other elements into another crystal's structure, and relaxing or resizing it with learned potentials"}, "ground_state": {"method": "r²SCAN", "program": "dft", "energy_above_hull_meV_per_atom": 0, "magnetic_order": "antiferromagnetic"}, "notes_on_the_results": {"notes": ["With 2% less and more volume (steps of 0.02 in ln V), and the shape and atoms relaxed, in the same magnetic order, the pressure changes by +3.61 and −3.30 GPa, which is a bulk modulus of 173 GPa. Each 1% of volume changes a by 0.31% and c by 0.38%.", "The integral of the spin density's size, which is 0.55 μB per atom, changes by −3.03% when squeezed and by +2.93% when stretched, so d ln m/d ln V is 1.49."]}, "run_times": {"this_property": ["r²SCAN relaxation in a fixed cell, 5 runs (12 atoms, 500 k-points, spin-polarised): from 22 s (1 step) to 39 s (3 steps) on 16 vCPUs (AMD EPYC), summing to 2.3 min."]}}